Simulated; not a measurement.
{"formula": "ZrRh4Zn3", "space_group": "P4/mmm", "property": "electric field gradients and quadrupole couplings", "method": {"name": "r²SCAN", "program": "dft", "known_error": "In our tests on 74 crystals, 83 quadrupole couplings of various elements lay typically 10% from the measured ones, and within 25% four times in five, though small ones can be far off."}, "notes": ["The gradients are for atoms at rest. Vzz is the tensor's principal value of largest size. A coupling is the size of eQVzz/h, for the isotope's tabulated quadrupole moment Q (Stone, IAEA, INDC(NDS)-0833, 2021). A site's number counts its element's sites in the structure's order."], "caution": "Some of these results are doubtful; see the notes after them.", "structure": {"cell": {"a": 4.313, "c": 6.137}, "sites": [["Zr", "1a", 0, 0, 0], ["Rh", "4i", 0, 0.5, 0.2619], ["Zn", "1b", 0, 0, 0.5], ["Zn", "1c", 0.5, 0.5, 0], ["Zn", "1d", 0.5, 0.5, 0.5]], "relaxed_in": "r²SCAN", "starting_structure": "a calculated one from the Open Quantum Materials Database"}, "values": {"sites": {"Zr": {"Vzz_1e21_V_per_m2": 0.29, "asymmetry": 0.0, "isotope": "91Zr", "quadrupole_coupling_size_MHz": 1.24, "highest_NQR_line_MHz": 0.371}, "Rh": {"Vzz_1e21_V_per_m2": -2.93, "asymmetry": 0.44}, "Zn1": {"Vzz_1e21_V_per_m2": -0.21, "asymmetry": 0.0, "Vzz_axis": "along c", "isotope": "67Zn", "quadrupole_coupling_size_MHz": 0.624, "highest_NQR_line_MHz": 0.187}, "Zn2": {"Vzz_1e21_V_per_m2": 0.56, "asymmetry": 0.0, "Vzz_axis": "along c", "isotope": "67Zn", "quadrupole_coupling_size_MHz": 1.66, "highest_NQR_line_MHz": 0.498}, "Zn3": {"Vzz_1e21_V_per_m2": 0.46, "asymmetry": 0.0, "Vzz_axis": "along c", "isotope": "67Zn", "quadrupole_coupling_size_MHz": 1.35, "highest_NQR_line_MHz": 0.406}}}, "ground_state": {"method": "r²SCAN", "program": "dft", "energy_above_hull_meV_per_atom": 0, "magnetic_order": "none"}, "notes_on_the_results": {"notes": ["At Zn1, a coarser mesh of k-points changes the gradient by 11%.", "At Zr and Rh, a coarser mesh of k-points may change the gradient by up to a quarter, or by 0.04 × 10²¹ V/m² where it is small."]}, "run_times": {"this_property": ["r²SCAN single point with electric field gradients (8 atoms, 3,528 k-points): 15 s on 16 vCPUs (AMD EPYC).", "r²SCAN single point with electric field gradients (8 atoms, 1,694 k-points): 25 s on 4 vCPUs (AMD EPYC).", "Together these used 5.7 vCPU-minutes."]}}